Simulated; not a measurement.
{"formula": "ZrGa3", "space_group": "I4/mmm", "property": "Seebeck coefficient against doping and temperature", "of": {"carriers": "electrons"}, "method": {"name": "Boltzmann equation at a constant relaxation time, on r²SCAN's bands with spin–orbit coupling", "program": "The DFT code and BoltzTraP2 26.3.1", "known_error": "In our tests on six undoped semimetals at 300 K, it had the wrong sign in four, and missed the measured coefficients by 9 to 177 μV/K. In later tests with the DFT code on ScAs and WSi₂, whose bands overlap by over 1 eV, it had the right signs, and missed their small coefficients by up to 7 μV/K. Our only test on a doped crystal whose bands overlap by over 0.1 eV in r²SCAN was Cu₃SbSe₄, which is really a semiconductor, and there it missed measured coefficients by up to 340 μV/K."}, "notes": ["Each mass is that of one parabolic band with as many electrons and the same conductivity or Seebeck coefficient. Those are of the electrons alone, and count the undoped crystal's own among them. The Seebeck mass is null where no such band was found.", "The values without an axis are for grains of all orientations side by side.", "While one sign of carrier conducts, the coefficient depends on how the relaxation time changes with energy, and not on its length. The second set of values has scattering in proportion to the density of states, which in doped crystals missed measurements by more, nearly always falling short, and sometimes had the wrong sign. Among undoped semimetals it had the measured sign in CoSi, NbP, NbAs, TaAs and ScAs, but on r²SCAN's bands not in Fe₂VAl.", "Doping only moves the Fermi level in the static crystal's bands, which is crude at 10²¹ per cm³. Phonon drag and polarons are left out, and whether the crystal can be so doped or so heated isn't calculated."], "caution": "Some of these results are doubtful; see the notes after them.", "values": {"seebeck_coefficient_microvolt_per_K": null}, "structure": {"cell": {"a": 3.951, "c": 17.465}, "sites": [["Zr", "4e", 0, 0, 0.1184], ["Ga", "4c", 0, 0.5, 0], ["Ga", "4d", 0, 0.5, 0.25], ["Ga", "4e", 0, 0, 0.3767]], "relaxed_in": "r²SCAN", "starting_structure": "a calculated one from the Materials Project"}, "ground_state": {"method": "r²SCAN", "program": "dft", "energy_above_hull_meV_per_atom": 0, "magnetic_order": "none"}, "notes_on_the_results": {"notes": ["The interpolation misses further points by about 14 meV, which is more than our check allows. So the figures are only a guide, and aren't counted as this crystal's values.", "The undoped crystal's own electrons and holes change the coefficient by 10 μV/K or more up to 10²¹ per cm³ at 300 K, up to 10²¹ at 600 K and up to 10²¹ at 900 K, and the second set's often at heavier doping and lower temperature too. Those values, of which some even have their sign reversed, hang on the overlap, and on giving electrons and holes the same relaxation time.", "The bands have an overlap of 2.30 eV, against an overlap of 2.22 eV without spin–orbit coupling. A narrow gap or an overlap can change much with the method, and these results with it.", "Within 0.3 eV of their bottom, the conduction bands have minima at a point near k = (0.35, 0.32, 0.01) (4 valleys) and at the zone-boundary point k = (0.5, 0.5, 0.5) (2 valleys, 0.07 eV higher). Here k is in the reciprocal axes of the conventional cell. Valleys with a barrier of under 15 meV between them count as one.", "BoltzTraP2 interpolated the bands from 798 k-points that symmetry leaves distinct, and misses further points in and around the overlap by about 14 meV.", "If the real crystal has a gap, even HSE06 may leave it too narrow or closed, since the structure was relaxed without one, which can move the bonds that set it.", "The undoped values hang on the overlap, and the coefficient above all on the assumption that electrons and holes have the same relaxation time.", "The highest power factor is sought among the dopings of 10¹⁷ to 10²¹ per cm³ that give the coefficient the carriers' own sign, and leave the Fermi level within 0.5 eV of the overlap. At 900 K it is still rising at one of those limits. At 300 and 600 K there is no such doping. At 900 K its coefficient is under 100 μV/K in size, so the carriers' own conduction of heat would leave a poor thermoelectric."]}, "run_times": {"this_property": ["r²SCAN+SOC single point with band energies, 4 runs (8 atoms, 512 k-points): from 15 s (bands at 48 k-points) to 32 s (bands at 261 k-points) on 16 vCPUs (AMD EPYC), summing to 1.8 min.", "BoltzTraP2, band interpolation and Boltzmann transport (8 atoms, 15 bands, 798 irreducible k-points): 33 s on 4 vCPUs (Intel Xeon).", "BoltzTraP2, band interpolation and search for valleys (8 atoms, 15 bands, 798 irreducible k-points): 23 s on 4 vCPUs (Intel Xeon).", "Together these used 33 vCPU-minutes."]}}